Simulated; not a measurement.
{"title": "A matched pair for the selective deposition of Ru: Ru(cymene)(chd), with AcOH as the inhibitor, on Ru(0001) and on SiOCH", "precursor": "Ru(cymene)(chd) [(1,3-cyclohexadiene)(p-cymene)ruthenium]", "inhibitor": "AcOH [acetic acid]", "co-reactant": "H₂ [hydrogen]", "series": ["Selective deposition: each precursor, after AcOH [acetic acid], on two surfaces. The first is bare Ru(0001), and the second is methylated amorphous SiO₂ (a model of SiOCH), with 2.8 Si–CH₃ and 1.4 OH per nm²", "Selective deposition: Ru(cymene)(chd) [(1,3-cyclohexadiene)(p-cymene)ruthenium], after each inhibitor, on two surfaces. The first is bare Ru(0001), and the second is methylated amorphous SiO₂ (a model of SiOCH), with 2.8 Si–CH₃ and 1.4 OH per nm²"], "method": "Plane-wave PAW DFT, on periodic slabs. Learned potentials quenched any glass and proposed the poses and paths, and r²SCAN+rVV10 refined the lowest, so it gives the structures, bond lengths and charges. The other functionals' energies are single points on those structures, with hybrids only where the slab has a gap. A lower pose or path may exist, and only a few sorts of first reaction were searched. On a layer those were up to three sorts at what is left of the surface, and one attack on the inhibitor.", "known_errors": "Such calculations failed our test of whether they predict a measured selectivity. A kinetic rule, which we fixed beforehand, turned their energies into a call of growth on one surface, on the other, or with no selectivity. It was right for 22 of 50 published cases (44%), where always saying “no selectivity” is right for 25. Of the 25 selective cases it got 6 and had 3 backwards, and it called 9 of the other 25 selective. Where all the functionals agreed it was right for 19 of 38. On 24 further cases it got 11, as does that same guess. This tests the slabs, the energies and that rule together, and says nothing of any one energy's accuracy. The simpler comparisons of rates that are given here weren't tested themselves, and neither they nor the methods' agreement should be read as a forecast of whether or where a film grows. Each surface is one small, ideal patch, which is taken to stay as it is. A rate is that of the most reactive site that was found, however scarce, so a face with few such sites can seem as reactive as one with many. Steps, grain boundaries, dirt, later reactions, the precursor's decomposition in the gas and the growth of nuclei are left out, so a ratio of first steps' rates isn't a film's selectivity. This method's transition states missed our check against measurements: r²SCAN+rVV10 put 18 of 19, mostly of small molecules on silicon and metals, lower against the gas than experiments do, and was off by 0.38 eV on average (76% of their mean size, or 3.7 decades in a rate at 250 °C), and rev-vdW-DF2 by 0.30 eV (59%). A second check judged r²SCAN+rVV10's mean errors by pass marks that we fixed beforehand. Its measurements are mostly of small molecules, and its desorptions mostly of weakly bound ones, near 200 K. The 55 free-energy barriers to desorption from metals were 22% off, mostly too high, which passes, but is no better than guessing one value for all (rev-vdW-DF2 was 30% off, mostly too low, and misses). Without Au and Ag r²SCAN+rVV10's error is 32%, which would miss. The 31 on bare oxides and graphite were 18% off, which passes (rev-vdW-DF2 was 29% off, and misses). The 20 prefactors of desorption were 1.5 decades off, mostly too high, which only just passes, but is no better than guessing one value for all. The 16 free-energy barriers to a first reaction on metals were 26% off, mostly too low, which misses (rev-vdW-DF2 was 26% off, mostly too low, and misses). The 14 free-energy barriers to a layer's decomposition on metals were 51% off, mostly too high, which misses, and is no better than guessing one value for all (rev-vdW-DF2 was 50% off, and misses). The worst was four times too high, in a perfect layer that left its fragments no free site, and 3 more layers gave no value. The 10 chances that a precursor reacts at a collision were 4.2 decades off, too high in 8, which misses, and is no better than guessing one value for all (rev-vdW-DF2 was 4.0 decades off, too high in 8, and misses). About half of those references are our estimates from the dose that saturates a face, whereas the calculation is for its best site. The 12 chances that H₂ or CH₄ reacts at a collision with a metal were 1.6 decades off, too high in 12, which passes (rev-vdW-DF2 was 1.0 decades off, too high in 10, and passes). The 43 full layers' densities were 27% off, which misses. On metals the outcome was right for 42 of 43 molecules that react on heating, and 18 of 27 that leave whole, which misses. Another 5 of its slowest cases hadn't ended. No rate was checked for a precursor of Mo, Ru or Hf, on a native oxide, or for any precursor on a layer. The SiOCH slab may not be in its lowest form. ", "definitions": "Energies are electronic ones, in eV, with no zero-point term. A binding energy, a top and a reaction energy count from the surface and the molecule apart, and are negative where they lie lower. A reaction's top is its highest saddle, or what stands in for one, and its products may lie higher still. Its barrier is that top above the whole molecule's bound state, as it's given. No barrier was searched between that state and the gas or a path's start, so the desorption barrier is taken as the binding's size. A reaction's values are those of the site where its path was followed, and its product may lie lower at another. A table of the fastest reaction's rates takes each method's own fastest at each temperature. But on a layer each reaction's way in from the gas was followed too, and gives the top where it's the harder step. A layer's loss counts from the intact layer, with any co-reactant apart. It's that of one of the better-held molecules, so a weaker one may go sooner, and the last ones later. A method that has no value for it is given r²SCAN+rVV10's in the fates. Those and the uptakes are a freshly dosed layer's, before any co-reactant. A star marks what is bound to the surface, and ·H a molecule or ligand that has taken up a hydrogen.", "rates": {"about": "Rates are by transition-state theory, from each named method's energies on r²SCAN+rVV10's structures, with a value for each temperature. The spread is the range of the methods' logarithms. rev-vdW-DF2 and optB88-vdW are close kin, so their agreement shows little. Gases are ideal, with their translation, rigid rotation, symmetry number and spin. Calculated vibrations are r²SCAN+rVV10's harmonic ones, of the whole molecule and of the surface's light atoms that it engages. A small imaginary one counts as real, and any under 50 cm⁻¹ is raised to that. Estimated vibrations come from a rule of ours, which turns a gas's rigid motions into soft vibrations and is fitted to calculated ones, so their prefactors are only typical ones. On 919 calculated states, most of them outside that fit, it misses the free energy's thermal part by 12% on average (about 13-fold in a rate at 280 °C), and by far more with bulky ligands, so it's shifted to match a like calculated state where there is one. For a bulky precursor that is bonded or reacting on an insulator's layer, that shift instead comes from fits of ours to how tightly its structure is held, made on about 4,000 calculated states. With each face left out in turn, they miss those states' thermal part by 5% on average (about threefold in a rate at 250 °C). They're less sure in the most crowded states, and at a top that is no saddle. On a conductor's layer the same fits are used, and are less sure, since they were made on insulators. They're corrected there by half of their mean miss on the clean face, for that precursor or else for others. Every site is taken to cover 0.2 nm², to match the calculated one, to ignore its neighbours and to trap each molecule that strikes it while it's empty. Desorption follows from that by detailed balance. “At once” marks a constant over kT/h, about 10¹³ s⁻¹, where this theory fails and no spread is given. A reaction's rate is how fast an unreacted site is converted for good, if that were its only reaction. A product can fall back until its by-product leaves, or until a further step uses it up, which is assumed to take a second. Only the time that a site spends unreacted is counted, so a rate can exceed that step's. A layer's group that leaves as a molecule counts as lost only once it's in the gas. An H atom that splits off an arriving molecule on a metal is assumed not to return. The rate includes the wait for a molecule, so it can't exceed the collisions, and methods that all reach that limit may still differ on the barrier. Tunnelling, other conformers and a weakly bound molecule's free gliding are left out, so the spread isn't the whole error. These are single steps on an ideal face, and not rates of growth.", "celsius": [150, 250, 350], "pressures_Pa": {"inhibitor": 100, "co-reactant": 100}}, "surfaces": {"Ru(0001)": {"is": "bare Ru(0001)", "work_function_eV": {"r²SCAN+rVV10": 5.15}}, "SiOCH": {"is": "methylated amorphous SiO₂ (a model of SiOCH), with 2.8 Si–CH₃ and 1.4 OH per nm²", "note": "This is one patch of 1.5 nm² of one glass, whose sites differ from each other and from other patches'. It has strained small rings, and hollows about 5 Å deep. Its methyls are all on top, where a real low-k film also has them inside, and often pores.", "slab's_band_edges_from_the_vacuum_eV": {"r²SCAN+rVV10": {"highest_filled": -7.73, "lowest_empty": -1.43}, "HSE06-D3(BJ)": {"highest_filled": -8.57, "lowest_empty": -1.24}}}}, "precursor_on_the_clean_surfaces": {"SiOCH": {"cell": "1.45 nm², 109 atoms before the gas, 1×1 k-points and 540 eV", "doubts": ["Some of these results are doubtful; see the notes after them."], "whole_molecule": {"held_by": "no bond or hydrogen bond, going by distances", "shortest_distances_Å": {"its Ru to the face's H": 2.81}, "bader_charge_of_the_bound_molecule_e": 0.04, "binding_energy_eV": {"r²SCAN+rVV10": -0.93, "rev-vdW-DF2": -0.79, "optB88-vdW": -1.23, "HSE06-D3(BJ)": -1.02, "ωB97M-V": -1.08, "spread": "0.44 eV (47%)"}, "vibrations": "calculated", "desorption": {"log10_prefactor_per_second_at_250_C": 19.1, "log10_rate_constant_per_second": {"r²SCAN+rVV10": [9.4, 11.3, 12.5], "rev-vdW-DF2": [11.0, 12.6, "at once"], "optB88-vdW": [5.9, 8.4, 10.1], "HSE06-D3(BJ)": [8.3, 10.4, 11.8], "ωB97M-V": [7.6, 9.8, 11.3], "spread": [5.1, 4.2, null]}}}, "fastest_reaction_by_r²SCAN+rVV10_at_250_C": {"equation": "O–H* + Ru(cymene)(chd) → O–Ru(cymene)(chd·H)*", "doubts": ["Some of these results are doubtful; see the notes after them."], "sort": "addition of the face's O–H to its chd ligand and its Ru", "lengths_at_its_top_Å": {"O–H, parting": 1.87, "H–C, forming": 1.14, "Ru–O, forming": 2.92}, "bader_charge_of_the_gas's_atoms_at_its_end_e": 0.72, "vibrations": "calculated", "log10_prefactor_per_second_at_250_C": 12.0, "notes_on_the_results": {"doubts": ["By r²SCAN+rVV10 at 250 °C its product mostly falls back, so its rate rests on the assumed further step, and would be higher if that is quicker."]}}, "other_reactions": [{"equation": "O–H* + Ru(cymene)(chd) → O–Ru(chd)(cymene·H)*", "notes_on_the_results": {"doubts": ["At 250 °C its product mostly falls back.", "A path with a saddle 0.11 eV lower was passed over, for its poorer product or its other stages."]}}, {"equation": "Ru(cymene)(chd) → Ru(cymene)* + chd", "doubts": ["Some of these results are doubtful; see the notes after them."], "r²SCAN+rVV10": {"reaction_energy_with_the_by_product_in_the_gas_eV": 3.01}, "notes_on_the_results": {"doubts": ["Its saddle is that of one stage of the reaction, and wasn't joined to the reactants and the product, so a higher one may lie on the way."]}}], "notes_on_the_results": {"doubts": ["D3's coefficients for Ru switch near these structures, by a step of about 0.13 eV for each such atom, so HSE06-D3(BJ)'s values are less sure."]}}}, "inhibitor_on_the_clean_surfaces": {"Ru(0001)": {"cell": "1.01 nm², 64 atoms before the gas, 3×3 k-points and 540 eV", "whole_molecule": {"held_by": "1 bond between its O and the face's Ru", "shortest_distances_Å": {"its O to the face's Ru": 2.15}, "its_most_stretched_bond": "O–H, by 4%", "bader_charge_of_the_bound_molecule_e": -0.04, "binding_energy_eV": {"r²SCAN+rVV10": -1.11, "rev-vdW-DF2": -0.92, "optB88-vdW": -0.95, "spread": "0.19 eV (17%)"}, "vibrations": "calculated", "desorption": {"log10_prefactor_per_second_at_250_C": 16.7, "log10_rate_constant_per_second": {"r²SCAN+rVV10": [4.2, 6.6, 8.2], "rev-vdW-DF2": [6.4, 8.4, 9.7], "optB88-vdW": [6.1, 8.1, 9.5], "spread": [2.2, 1.8, 1.5]}}}, "fastest_reaction_by_r²SCAN+rVV10_at_250_C": {"equation": "AcOH → OAc* + H*, by O–H scission", "doubts": ["Some of these results are doubtful; see the notes after them."], "sort": "scission of its O–H bond", "lengths_at_its_top_Å": {"O–H, parting": 1.25}, "bader_charge_of_the_gas's_atoms_at_its_end_e": -0.89, "vibrations": "calculated and estimated", "log10_prefactor_per_second_at_250_C": 12.8, "notes_on_the_results": {"doubts": ["Its reaction energy is that of a lower form of the product, to which no way was calculated."]}}, "other_reactions": [{"equation": "AcOH → C₂H₃O₂* + H*, by C–H scission", "doubts": ["Some of these results are doubtful; see the notes after them."], "notes_on_the_results": {"doubts": ["Its reaction energy is that of a lower form of the product, to which no way was calculated."]}}]}, "SiOCH": {"cell": "1.45 nm², 109 atoms before the gas, 1×1 k-points and 540 eV", "doubts": ["Some of these results are doubtful; see the notes after them."], "whole_molecule": {"held_by": "1 hydrogen bond between its O and the face's H and 1 hydrogen bond between its H and the face's O", "shortest_distances_Å": {"its O to the face's H": 1.76, "its H to the face's O": 1.98}, "bader_charge_of_the_bound_molecule_e": 0.01, "binding_energy_eV": {"r²SCAN+rVV10": -0.85, "rev-vdW-DF2": -0.79, "optB88-vdW": -0.95, "HSE06-D3(BJ)": -0.86, "ωB97M-V": -0.85, "spread": "0.16 eV (19%)"}, "vibrations": "calculated", "desorption": {"log10_prefactor_per_second_at_250_C": 17.1, "log10_rate_constant_per_second": {"r²SCAN+rVV10": [8.2, 9.9, 11.1], "rev-vdW-DF2": [8.9, 10.5, 11.5], "optB88-vdW": [7.0, 8.9, 10.2], "HSE06-D3(BJ)": [8.1, 9.9, 11.0], "ωB97M-V": [8.2, 9.9, 11.1], "spread": [1.9, 1.6, 1.3]}}}, "fastest_reaction_by_r²SCAN+rVV10_at_250_C": {"equation": "OH* + AcOH → OAc* + H₂O", "sort": "condensation of its O–H with the face's O–H group", "lengths_at_its_top_Å": {"O–H, parting": 1.18, "Si–O, parting": 1.8, "H–O, forming": 1.21, "Si–O, forming": 1.83}, "reaction_energy_with_the_by_product_in_the_gas_eV": {"r²SCAN+rVV10": 0.08, "rev-vdW-DF2": 0.09, "optB88-vdW": 0.02, "HSE06-D3(BJ)": 0.06, "ωB97M-V": 0.04, "spread": "0.07 eV"}, "desorption_barrier_of_the_by_product_eV": {"r²SCAN+rVV10": 0.4, "rev-vdW-DF2": 0.36, "optB88-vdW": 0.4, "HSE06-D3(BJ)": 0.39, "ωB97M-V": 0.37, "spread": "0.04 eV (10%)"}, "vibrations": "calculated"}, "other_reactions": [{"equation": "AcOH → OAc* + H*, by O–H scission, opening one of the face's Si–O bonds", "notes_on_the_results": {"doubts": ["At 250 °C its product mostly falls back."]}}], "notes_on_the_results": {"doubts": ["The search for poses also met a reacted state (AcOH → C₂H₄O₂(CH₃)*, with what it took from the face in brackets) at about -1.0 eV in r²SCAN+rVV10, below the bound molecule and every product on the surface that is given. No path to it is given, so the molecule may be held more firmly than these values and rates suggest."]}}}, "inhibitor_layers": {"Ru(0001)": {"form": "a layer of C₂H₃O₂ from AcOH, held by O–Ru bonds (AcOH → C₂H₃O₂* + ½ H₂)", "molecules_in_the_cell": 12, "molecules_per_nm2": 7.6, "height_Å": 4.6, "bonds_to_the_face": {"O–Ru": {"for_each_molecule": 2.0, "mean_Å": 2.08}}, "share_of_the_face_hidden_from_above": 0.99, "widest_opening_from_above_Å": 0.4, "widest_opening_with_one_missing_Å": 2.1, "energy_of_adding_the_first_eV": {"r²SCAN+rVV10": -1.55, "rev-vdW-DF2": -1.35, "optB88-vdW": -1.44, "spread": "0.20 eV (13%)"}, "loss_by_heat": {"equation": "C₂H₃O₂* → C₂H₃O* + O*", "doubts": ["An acid's layer on a metal may also decompose by C–H scission, which wasn't searched, and so may go far sooner than this.", "Some of these results are doubtful; see the notes after them."], "reaction_energy_eV": {"r²SCAN+rVV10": 2.07, "rev-vdW-DF2": 2.01, "optB88-vdW": 2.04, "spread": "0.06 eV (3%)"}, "vibrations": "calculated and estimated", "log10_rate_of_crossing_its_top_per_molecule_per_second": {"r²SCAN+rVV10": [-19.1, -12.9, -8.7], "rev-vdW-DF2": [-18.3, -12.3, -8.2], "optB88-vdW": [-19.3, -13.0, -8.8], "spread": [1.0, 0.7, 0.6]}, "notes_on_the_results": {"doubts": ["By r²SCAN+rVV10 at 250 °C its product mostly falls back, so its rate of crossing is an upper limit on its decomposing by this path.", "In C₂H₃O₂* → C₂H₃O* + O* nothing was followed to the gas. Its products lie where the path ended, which may be far above their lowest places. So the molecule may decompose nearly as fast as it crosses that top."]}}, "loss_by_H₂": {"equation": "C₂H₃O₂* + H₂ → AcOH + H*", "doubts": ["Some of these results are doubtful; see the notes after them."], "reaction_energy_with_the_by_product_in_the_gas_eV": {"r²SCAN+rVV10": 1.78, "rev-vdW-DF2": 1.55, "optB88-vdW": 1.76, "spread": "0.23 eV (13%)"}, "vibrations": "calculated", "notes_on_the_results": {"doubts": ["This is of H₂'s binding. The face has rearranged under the bound molecule, in that 1 of its Ru–O bonds parted. The binding includes that, and no barrier to it was searched for."]}}}, "SiOCH": {"form": "a layer of C₂H₃O₂ from AcOH, held by O–Si bonds, in place of some of the face's OH (AcOH + OH* → C₂H₃O₂* + H₂O)", "doubts": ["Some of these results are doubtful; see the notes after them."], "molecules_in_the_cell": 1, "molecules_per_nm2": 0.7, "height_Å": 2.2, "bonds_to_the_face": {"O–Si": {"for_each_molecule": 1.0, "mean_Å": 1.66}}, "share_of_the_face_hidden_from_above": 0.12, "widest_opening_from_above_Å": 12.2, "face's_protons_left_in_the_cell": {"O–H": 1}, "energy_of_adding_the_first_eV": {"r²SCAN+rVV10": 0.01, "rev-vdW-DF2": 0.06, "optB88-vdW": -0.03, "HSE06-D3(BJ)": 0.01, "ωB97M-V": -0.04, "spread": "0.10 eV"}, "loss_by_H₂": {"equation": "C₂H₃O₂* + H₂ → AcOH + H*", "reaction_energy_with_the_by_product_in_the_gas_eV": {"r²SCAN+rVV10": 1.08, "rev-vdW-DF2": 0.92, "optB88-vdW": 1.07, "HSE06-D3(BJ)": 0.93, "ωB97M-V": 1.06, "spread": "0.16 eV (15%)"}, "vibrations": "calculated"}, "notes_on_the_results": {"doubts": ["The layer that we call full hides 12% of the face, not counting the face's own groups, and has an opening 12.2 Å wide. Molecules in another form might fill that."]}}}, "precursor_on_a_full_layer": {"Ru(0001)": {"whole_molecule": {"held_by": "no bond or hydrogen bond, going by distances", "shortest_distances_Å": {"its H to an inhibitor's H": 2.14}, "height_of_its_Ru_above_the_undisturbed_layer's_highest_heavy_atom_Å": 4.9, "bader_charge_of_the_bound_molecule_e": 0.01, "binding_energy_eV": {"r²SCAN+rVV10": -0.58, "rev-vdW-DF2": -0.48, "optB88-vdW": -0.74, "spread": "0.26 eV (45%)"}, "vibrations": "estimated", "desorption": {"log10_rate_constant_per_second": {"r²SCAN+rVV10": ["at once", "at once", "at once"], "rev-vdW-DF2": ["at once", "at once", "at once"], "optB88-vdW": [11.4, 12.8, "at once"]}}}}, "SiOCH": {"cell": "1.45 nm², with 114 atoms in the slab and its layer, 1×1 k-points and a cutoff of 540 eV", "not_searched": ["The clean face's reaction Ru(cymene)(chd) → Ru(cymene)* + chd wasn't searched here."], "whole_molecule": {"held_by": "no bond or hydrogen bond, going by distances", "shortest_distances_Å": {"its H to the face's H": 2.02}, "height_of_its_Ru_above_the_undisturbed_layer's_highest_heavy_atom_Å": 1.5, "bader_charge_of_the_bound_molecule_e": 0.02, "binding_energy_eV": {"r²SCAN+rVV10": -0.76, "rev-vdW-DF2": -0.7, "optB88-vdW": -1.06, "HSE06-D3(BJ)": -0.89, "ωB97M-V": -0.89, "spread": "0.36 eV (47%)"}, "vibrations": "estimated", "desorption": {"log10_prefactor_per_second_at_250_C": 18.9, "log10_rate_constant_per_second": {"r²SCAN+rVV10": [11.3, 12.7, "at once"], "rev-vdW-DF2": [12.0, "at once", "at once"], "optB88-vdW": [7.6, 9.8, 11.3], "HSE06-D3(BJ)": [9.7, 11.5, 12.7], "ωB97M-V": [9.7, 11.5, 12.6], "spread": [4.4, null, null]}}}, "other_reactions": [{"equation": "O–H* + Ru(cymene)(chd) → O–Ru(chd)(cymene·H)*", "doubts": ["Some of these results are doubtful; see the notes after them."], "r²SCAN+rVV10": {"reaction_energy_eV": 0.65}, "notes_on_the_results": {"doubts": ["At 250 °C its product mostly falls back.", "Its saddle wasn't followed down to the reactants and the products."]}}]}}, "precursor_on_a_layer_with_one_molecule_missing": {"Ru(0001)": {"whole_molecule": {"held_by": "no bond or hydrogen bond, going by distances", "shortest_distances_Å": {"its H to an inhibitor's H": 2.31}, "height_of_its_Ru_above_the_undisturbed_layer's_highest_heavy_atom_Å": 4.9, "bader_charge_of_the_bound_molecule_e": 0.01, "binding_energy_eV": {"r²SCAN+rVV10": -0.58, "rev-vdW-DF2": -0.48, "optB88-vdW": -0.73, "spread": "0.25 eV (43%)"}, "vibrations": "estimated", "desorption": {"log10_rate_constant_per_second": {"r²SCAN+rVV10": ["at once", "at once", "at once"], "rev-vdW-DF2": ["at once", "at once", "at once"], "optB88-vdW": [11.5, 13.0, "at once"]}}}, "fastest_reaction_by_r²SCAN+rVV10_at_250_C": {"equation": "Ru(cymene)(chd) → C₁₆H₂₁Ru* + H*, by C–H scission", "doubts": ["Some of these results are doubtful; see the notes after them."], "sort": "scission of one of its C–H bonds", "lengths_at_its_top_Å": {"C–H, parting": 1.67}, "reaction_energy_eV": {"r²SCAN+rVV10": 0.44, "rev-vdW-DF2": 0.96, "optB88-vdW": 0.8, "spread": "0.52 eV (118%)"}, "vibrations": "estimated", "log10_prefactor_per_second_at_250_C": 11.8, "notes_on_the_results": {"doubts": ["By r²SCAN+rVV10 at 250 °C its H could return within a second, so its rate holds only if that H is carried off."]}}, "other_reactions": [{"equation": "[C₂H₃O₂]* + Ru(cymene)(chd) → [C₂H₃O₂]Ru(cymene)* + chd, where the inhibitor's group is in square brackets", "doubts": ["Some of these results are doubtful; see the notes after them."], "r²SCAN+rVV10": {"reaction_energy_with_the_by_product_in_the_gas_eV": 2.46}, "notes_on_the_results": {"doubts": ["Its saddle wasn't followed down to the reactants and the products.", "In the learned potential its products didn't keep the equation's bonds while they lay together on the surface, so only their energy apart is given."]}}]}, "SiOCH": "The cell holds one molecule, so this is the clean surface."}, "comparison": {"about": "These are calculated steps on ideal slabs, and no forecast of whether or where a film grows, even where the methods agree. A rule that we built on such steps called 22 of 50 published cases of selective deposition rightly (44%), where always saying “no selectivity” gets 25. What follows comes from the same states as the rates above. The precursor's uptake is how often an empty site gains it for at least a second. Where the bound molecule stays that long, every collision is assumed to count, less any that a calculated saddle before that state turns back. Otherwise it's the collisions times the chance of its likeliest reaction that leaves its central atom there. It has a range where a product can fall back or carry that atom off, or where the whole molecule, if it ignored its neighbours, would fill most sites but leaves within a second, as the further step that uses that state up takes a second or no time. Where r²SCAN+rVV10 has a by-product leave within that second, its calculated exit is the further step, and gives no range. By our own criterion the inhibitor stays where a lone molecule takes the layer's form within 100 s at 100 Pa, and then can't return to the gas within a second. A form that loses an H to a metal, or an acidic one to a bare metallic nitride's N or a metal's adsorbed O (whose hop to the metal is assumed), stays instead unless it's over 0.2 eV uphill in free energy, with that H adsorbed or gone as H₂ at 0.1 Pa, and always where we lack the H's energy. The layer is then taken to be complete, unless heat removes one of its molecules, or takes one over the top of a scission on a metal (other than a β hydrogen's), within a second, which may only thin it, and the precursor then has no rate. Nor has it where a form that wouldn't last crosses such a top, or loses one of two fragments other than H, sooner than it returns to the gas. Otherwise, where no form stays the surface is taken to be clean, though a few molecules may still break there, and where only another form does, whose layer wasn't calculated, the precursor has no rate. A layer is full by our own cut-off on what a further molecule gains, and a missing molecule's site is as it was before the inhibitor came. Further bonds, cross-links and reactions of a molecule's leftover ligands are left out, and only a few sorts of loss were searched. A form that has given off a by-product is assumed not to return, though on a hydroxylated oxide it might, by taking a neighbouring OH's proton.", "the_inhibitor's_fate": {"Ru(0001)": {"note": "These leave out a possible way of decomposing, which wasn't searched.", "r²SCAN+rVV10": ["stays", "stays", "stays"], "rev-vdW-DF2": ["stays", "stays", "stays"], "optB88-vdW": ["stays", "stays", "stays"]}, "SiOCH": {"note": "These leave out its decomposition, which has no calculated rate.", "r²SCAN+rVV10": ["stays", "stays", "stays"], "rev-vdW-DF2": ["stays", "stays", "stays"], "optB88-vdW": ["stays", "stays", "stays"], "HSE06-D3(BJ)": ["stays", "stays", "stays"], "ωB97M-V": ["stays", "stays", "stays"]}}, "log10_of_the_precursor's_uptake_on_Ru(0001)_over_that_on_SiOCH": {"without the inhibitor": {"r²SCAN+rVV10": ["8.4 to 13.7", "8.2 to 15.0", "8.0 to 15.8"], "rev-vdW-DF2": ["9.8 to 16.1", "9.3 to 16.9", "9.0 to 17.4"], "optB88-vdW": ["5.0 to 10.7", "5.4 to 12.5", "5.7 to 13.7"], "spread": [5.4, 4.4, 3.7]}}, "at_250_C": {"the inhibitor": "By r²SCAN+rVV10, on Ru(0001) the inhibitor stays, and on SiOCH it stays. On Ru(0001) the layer may decompose far sooner than calculated, by a scission that wasn't searched. On SiOCH the layer that we call full hides only 12% of the face, not counting any groups of the face's own. On SiOCH no rate is given for the layer's loss by heat. The film's own surface is like Ru(0001), so in this model further doses of the inhibitor would fare on the film as they do there.", "without the inhibitor": "By r²SCAN+rVV10, on Ru(0001) the precursor binds by 3.4 eV and stays, and is assumed to be taken up at every collision, which is an upper limit, as any barrier on its way in is left out. On Ru(0001) its bound state already has a bond far longer than in the gas, and so is partly reacted. On SiOCH the precursor is taken up by reacting (O–H* + Ru(cymene)(chd) → O–Ru(cymene)(chd·H)*), at under 10^-10 s⁻¹, or at about 10^-4 s⁻¹ if that product, which can fall back, is used up at once. On SiOCH that reaction may have an easier way than the one that is given, so the rate may be too low. Its calculated uptake is at least tenfold faster on Ru(0001) by all 3 methods."}}}